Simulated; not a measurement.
{"formula": "Sc2MoGa5", "space_group": "I4mm", "property": "electric field gradients and quadrupole couplings", "method": {"name": "r²SCAN", "program": "dft", "known_error": "In our tests on 74 crystals, 83 quadrupole couplings of various elements lay typically 10% from the measured ones, and within 25% four times in five, though small ones can be far off."}, "notes": ["The gradients are for atoms at rest. Vzz is the tensor's principal value of largest size. A coupling is the size of eQVzz/h, for the isotope's tabulated quadrupole moment Q (Stone, IAEA, INDC(NDS)-0833, 2021). A site's number counts its element's sites in the structure's order."], "caution": "Some of these results are doubtful; see the notes after them.", "values": {"sites": {"Sc": {"Vzz_1e21_V_per_m2": 3.15, "asymmetry": 0.73, "isotope": "45Sc", "quadrupole_coupling_size_MHz": 16.8, "highest_NQR_line_MHz": 3.39}, "Mo": {"Vzz_1e21_V_per_m2": 5.11, "asymmetry": 0.0, "isotope": "95Mo", "quadrupole_coupling_size_MHz": 2.72, "highest_NQR_line_MHz": 0.815}, "Ga1": {"Vzz_1e21_V_per_m2": -6.54, "asymmetry": 0.0, "Vzz_axis": "along c (towards a neighbouring Mo)", "isotope": "69Ga", "quadrupole_coupling_size_MHz": 27.0, "highest_NQR_line_MHz": 13.5}, "Ga2": {"Vzz_1e21_V_per_m2": 5.44, "asymmetry": 0.1, "Vzz_axis": "towards a neighbouring Ga", "isotope": "69Ga", "quadrupole_coupling_size_MHz": 22.5, "highest_NQR_line_MHz": 11.3}}}, "structure": {"cell": {"a": 6.186, "c": 6.944}, "sites": [["Sc", "4b", 0, 0.5, 0], ["Mo", "2a", 0, 0, 0.0912], ["Ga", "2a", 0, 0, 0.4636], ["Ga", "8c", 0.2099, 0.2099, 0.7544]], "relaxed_in": "r²SCAN", "starting_structure": "a calculated one from the Alexandria database"}, "ground_state": {"method": "r²SCAN", "program": "dft", "energy_above_hull_meV_per_atom": 88, "magnetic_order": "none"}, "notes_on_the_results": {"notes": ["By Löwdin's projections, Ga1's p orbital along the axis of Vzz holds 0.73 electrons, and the two across it 0.69 each on average; Ga2's p orbital along the axis of Vzz holds 0.69 electrons, and the two across it 0.82 each on average. These counts move charge from anions to cations, so they compare only between sites with like neighbours, and to about 0.03 electron. In our tests an imbalance of under 0.2 electron followed the gradient poorly.", "At Sc and Mo, a coarser mesh of k-points may change the gradient by up to a quarter, or by 0.04 × 10²¹ V/m² where it is small."]}, "run_times": {"this_property": ["r²SCAN single point with electric field gradients (8 atoms, 15×15×15 k-mesh): 36 s on 16 vCPUs (Intel Xeon).", "r²SCAN single point with electric field gradients (8 atoms, 1,536 k-points): 25 s on 4 vCPUs (AMD EPYC).", "r²SCAN single point (8 atoms, 9×9×9 k-mesh): 66 s on 4 vCPUs (Intel Xeon).", "Together these used 16 vCPU-minutes."]}}